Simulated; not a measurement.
{"material": "amorphous SiO₂/largely crystalline HfO₂ with an oxide layer of Zr, at 3.6×10¹⁴ cations/cm²", "family": "thinner and thicker dipole layers between amorphous silica and largely crystalline hafnia", "design": {"dopant": "Zr", "codopant": null, "share": 50, "cations": 4}, "added_cations_1e14_per_cm2": {"Zr": 3.63}, "method": "Learned potentials made this structure. NEP89 quenched the two films, and PET-MAD relaxed them, and then, with every mass set to 25 u, melted the middle of the stack at 5000 K, held it at 3200 K for 4.5 ps, cooled it to 1400 K in 9 ps and then to 100 K, and relaxed it. r²SCAN at 500 eV (PAW, Γ point, dipole correction) then relaxed it for up to 12 steps, towards 0.12 eV/Å. Atoms tagged 0 stayed where the potentials put them, and those tagged 2 moved as one body. The undoped stacks' and crystalline oxides' values were calculated beforehand in the DFT code, with the same PAW files. A threshold shift is the vacuum step of a blank, which is the same stack with a layer of HfO₂, less this stack's. The blank's layer has as many cations as this one. What HSE06 adds to the blank is taken from a blank with eight. No cell was tested for whether bonds still join the silica to the hafnia.", "check_against_measurements": "At this dose the method failed its check. With La, Al and Y, mean shifts from the blank were 0.165 V off, where predicting no shift gives 0.166, though the three came out in the measured order. From the stack with no layer, which wasn't the check's zero, they were 0.05 V off. The measured values were interpolated or scaled from other doses, and the other elements and quantities are unchecked at this one. No measured shift was compared for Zr.", "limits": "There is no silicon channel, gate metal or fixed charge, and the layer was put at the interface by hand. The potentials have no explicit long-range electrostatics. PET-MAD's energies favour large dipoles more than r²SCAN's do, so it probably exaggerates differences between layers. The slab's free faces can set its gap. The melt's height is fixed by an assumed volume for each oxide, which the added thickness mostly repeats.", "note": "This is one small glass. Its step scatters from glass to glass by 0.6 to 1.2 V, depending on the layer, so only the mean of many is a prediction. A state's shares are as the DFT code divides it among the atoms, and another division would give other shares.", "zero_of_the_shifts": "The blank only adds HfO₂ to HfO₂, which should shift nothing, yet its vacuum step lies 0.21 ± 0.05 V from that of the stack with no layer, for an unknown cause. So the zero of these shifts is unsure by about that much, and those from the blank were mostly more negative than the measured ones. This layer's mean shift is negative from the blank and positive from the stack with no layer, so the calculation doesn't show which way it moves a threshold.", "threshold_shift_of_all_cells_V": {"mean": -0.005, "standard_error": 0.066, "cells": 126, "mean_from_the_stack_with_no_layer": 0.207}, "r2SCAN": {"vacuum_step_hafnia_less_silica_eV": -0.258, "slab_gap_eV": 4.002, "highest_filled_state_shares": {"O": 0.95, "Si": 0.0, "Hf": 0.05, "Zr": 0.0}, "lowest_empty_state_shares": {"O": 0.59, "Si": 0.4, "Hf": 0.01, "Zr": 0.0}, "threshold_shift_V": -0.549, "largest_force_left_eV_per_angstrom": 0.548, "dopants": {"Zr": {"effective_coordination_number": 4.97, "oxygen_bond_angstrom": 2.062, "share_of_its_oxygens_on_Si": 0.18, "share_of_its_oxygens_on_Hf": 0.76}}, "Si_O_Si_bridges": 46, "oxygens_on_one_Si": 4, "O_O_bonds": 0}, "HSE06_on_that_structure": {"vacuum_step_hafnia_less_silica_eV": -0.367, "slab_gap_eV": 5.053}, "structure_from_the_learned_potentials": {"cell_angstrom": [10.5, 10.5, 28.0], "elements": "O Si Si O O Si Si O O Si O O Si O O O O O Si O O O O O O O O O Si O O Si O O O Si Si O O O Si O O O Si O O Si O O Si Si Si O Si O O O O Si O O Si Si Si O Si Si O O O O Hf Hf O Hf Hf O O O Hf Hf O O O O O O O O O O Hf O O O Hf Hf Hf O O O O O O Hf O Hf O O O O O O O O O Hf Hf Hf O O O Hf O O O Hf O O Hf Hf Hf O O Hf O O Hf O O Hf O Hf O Zr O Zr O O O O Zr O Zr O", "tags": "100010111110100100110000101010101110111100001000010111000110101000100110121112112212122212122221121221112221121211222221211111121211212222111122111111111111", "positions_angstrom": [[10.355, 0.065, 10.116], [2.773, 7.508, 6.202], [5.548, 6.995, 7.006], [3.584, 1.217, 7.947], [2.691, 1.673, 10.56], [3.217, 6.475, 8.712], [9.295, 5.64, 10.504], [2.85, 2.954, 13.036], [4.285, 10.164, 9.871], [5.152, 9.407, 10.979], [7.71, 2.65, 9.216], [2.497, 7.604, 7.802], [2.449, 1.611, 12.207], [8.548, 8.969, 6.044], [0.393, 4.509, 6.781], [0.457, 9.139, 12.318], [6.854, 7.806, 7.518], [10.115, 5.268, 9.144], [3.859, 1.2, 9.544], [6.209, 8.424, 10.185], [9.142, 8.653, 8.614], [6.147, 5.694, 6.245], [2.276, 0.732, 5.815], [8.913, 0.657, 7.581], [10.077, 6.696, 11.428], [10.33, 0.14, 5.437], [0.826, 1.247, 12.314], [8.212, 4.478, 7.488], [10.385, 0.063, 11.758], [4.796, 1.503, 5.665], [8.979, 4.289, 11.301], [2.027, 4.667, 6.734], [3.155, 6.619, 10.305], [8.835, 0.055, 12.262], [5.136, 2.118, 9.915], [0.05, 9.358, 9.035], [6.184, 3.235, 9.474], [4.28, 8.523, 11.992], [6.062, 10.394, 11.925], [2.021, 7.257, 12.302], [6.69, 4.342, 6.945], [7.545, 0.778, 5.321], [4.416, 7.71, 6.05], [2.776, 3.269, 6.325], [7.492, 0.602, 11.552], [5.593, 3.934, 8.088], [2.401, 5.958, 5.767], [9.656, 5.201, 7.596], [9.346, 6.672, 6.985], [7.446, 2.137, 11.963], [8.824, 0.057, 6.049], [6.377, 6.874, 10.475], [0.792, 7.785, 11.44], [0.914, 8.269, 9.891], [1.202, 10.078, 6.142], [2.55, 5.073, 8.223], [4.798, 6.534, 8.366], [5.303, 6.293, 11.419], [7.832, 6.362, 10.1], [6.364, 1.635, 6.078], [6.438, 4.166, 10.764], [6.475, 1.238, 7.66], [7.561, 3.743, 11.904], [3.366, 1.736, 6.432], [7.773, 1.135, 8.644], [0.888, 9.844, 7.733], [3.674, 6.937, 11.92], [8.456, 7.984, 7.31], [6.737, 3.186, 5.833], [7.538, 6.879, 14.939], [7.613, 0.24, 9.958], [1.851, 8.677, 5.549], [4.159, 3.756, 18.412], [4.457, 2.132, 22.253], [6.838, 1.676, 18.276], [8.044, 10.477, 18.388], [1.13, 8.814, 18.552], [2.706, 0.983, 22.677], [3.39, 4.975, 16.73], [9.431, 2.02, 18.389], [2.704, 10.049, 21.15], [6.209, 10.048, 21.148], [7.903, 0.198, 16.423], [4.456, 3.385, 20.672], [4.579, 2.477, 16.951], [6.209, 8.675, 22.618], [9.707, 8.674, 22.63], [7.968, 8.637, 20.667], [6.529, 9.63, 14.418], [2.704, 6.236, 22.679], [6.185, 9.757, 18.999], [4.457, 0.66, 20.862], [9.704, 4.794, 21.154], [7.956, 5.913, 20.859], [6.208, 0.983, 22.676], [2.747, 10.052, 18.971], [8.265, 6.763, 18.58], [4.456, 7.382, 22.25], [3.945, 6.547, 15.36], [0.948, 8.636, 20.667], [7.959, 3.387, 20.67], [9.891, 9.894, 19.04], [5.042, 7.565, 16.627], [5.234, 1.781, 14.499], [0.956, 0.664, 20.861], [2.703, 4.796, 21.157], [4.455, 5.91, 20.864], [0.599, 3.068, 18.618], [7.909, 5.4, 17.249], [6.208, 3.424, 22.624], [2.512, 4.761, 19.097], [7.959, 0.663, 20.858], [9.908, 8.773, 14.884], [1.55, 9.694, 16.664], [0.955, 3.385, 20.674], [2.702, 8.676, 22.618], [6.206, 6.235, 22.677], [7.959, 2.13, 22.252], [6.206, 4.796, 21.154], [7.883, 3.477, 18.298], [4.458, 8.635, 20.667], [1.826, 6.848, 15.71], [4.723, 10.459, 16.39], [6.315, 1.448, 16.275], [7.422, 4.349, 13.355], [9.542, 4.639, 19.108], [6.054, 4.27, 18.946], [7.958, 7.382, 22.25], [0.045, 7.119, 18.151], [9.702, 3.422, 22.628], [1.361, 8.626, 14.981], [3.045, 0.73, 17.202], [0.953, 7.383, 22.251], [2.777, 7.483, 18.397], [9.703, 6.231, 22.679], [9.707, 10.044, 21.152], [9.706, 0.979, 22.679], [0.954, 5.911, 20.863], [4.91, 8.173, 18.525], [2.496, 1.689, 15.547], [6.325, 6.972, 19.051], [1.633, 5.878, 17.572], [2.706, 3.425, 22.629], [0.956, 2.129, 22.256], [2.498, 2.259, 18.439], [3.74, 3.069, 14.863], [8.121, 8.43, 17.509], [7.126, 4.982, 15.223], [0.694, 4.206, 17.066], [3.9, 6.252, 13.389], [3.378, 8.67, 14.652], [3.329, 0.412, 12.82], [4.654, 10.151, 14.182], [5.184, 4.795, 15.112], [8.009, 8.714, 15.438], [7.434, 3.146, 16.234]]}, "structure_after_r2SCAN": {"cell_angstrom": [10.5, 10.5, 28.0], "elements": "O Si Si O O Si Si O O Si O O Si O O O O O Si O O O O O O O O O Si O O Si O O O Si Si O O O Si O O O Si O O Si O O Si Si Si O Si O O O O Si O O Si Si Si O Si Si O O O O Hf Hf O Hf Hf O O O Hf Hf O O O O O O O O O O Hf O O O Hf Hf Hf O O O O O O Hf O Hf O O O O O O O O O Hf Hf Hf O O O Hf O O O Hf O O Hf Hf Hf O O Hf O O Hf O O Hf O Hf O Zr O Zr O O O O Zr O Zr O", "tags": "100010111110100100110000101010101110111100001000010111000110101000100110121112112212122212122221121221112221121211222221211111121211212222111122111111111111", "positions_angstrom": [[10.283, 0.014, 10.13], [2.773, 7.508, 6.202], [5.548, 6.995, 7.006], [3.584, 1.217, 7.947], [2.54, 1.712, 10.452], [3.217, 6.475, 8.712], [9.21, 5.632, 10.465], [2.543, 2.838, 12.99], [4.171, 10.156, 9.874], [5.031, 9.398, 10.994], [7.682, 2.645, 9.215], [2.497, 7.604, 7.802], [2.209, 1.555, 12.075], [8.548, 8.969, 6.044], [0.393, 4.509, 6.781], [0.356, 9.056, 12.35], [6.854, 7.806, 7.518], [10.115, 5.268, 9.144], [3.779, 1.202, 9.551], [6.083, 8.419, 10.165], [9.142, 8.653, 8.614], [6.147, 5.694, 6.245], [2.276, 0.732, 5.815], [8.913, 0.657, 7.581], [9.94, 6.728, 11.377], [10.33, 0.14, 5.437], [0.596, 1.225, 12.253], [8.212, 4.478, 7.488], [10.235, -0.032, 11.768], [4.796, 1.503, 5.665], [8.903, 4.302, 11.294], [2.027, 4.667, 6.734], [3.161, 6.602, 10.279], [8.691, -0.123, 12.248], [5.071, 2.103, 9.922], [0.05, 9.358, 9.035], [6.139, 3.205, 9.476], [4.172, 8.484, 12.025], [5.978, 10.376, 11.88], [1.914, 7.117, 12.194], [6.69, 4.342, 6.945], [7.545, 0.778, 5.321], [4.416, 7.71, 6.05], [2.776, 3.269, 6.325], [7.408, 0.53, 11.51], [5.593, 3.934, 8.088], [2.401, 5.958, 5.767], [9.656, 5.201, 7.596], [9.346, 6.672, 6.985], [7.488, 2.07, 11.875], [8.824, 0.057, 6.049], [6.297, 6.867, 10.406], [0.711, 7.744, 11.397], [0.914, 8.267, 9.878], [1.202, 10.078, 6.142], [2.55, 5.073, 8.223], [4.798, 6.534, 8.366], [5.282, 6.287, 11.422], [7.748, 6.343, 10.014], [6.364, 1.635, 6.078], [6.378, 4.126, 10.773], [6.475, 1.238, 7.66], [7.509, 3.679, 11.892], [3.366, 1.736, 6.432], [7.773, 1.135, 8.644], [0.888, 9.844, 7.733], [3.602, 6.881, 11.881], [8.456, 7.984, 7.31], [6.737, 3.186, 5.833], [6.766, 6.588, 14.861], [7.578, 0.201, 9.915], [1.851, 8.677, 5.549], [3.515, 3.236, 18.248], [3.804, 1.563, 22.046], [6.207, 1.214, 18.097], [7.456, 10.078, 18.239], [0.474, 8.251, 18.352], [2.053, 0.414, 22.47], [2.767, 4.382, 16.432], [8.784, 1.477, 18.209], [2.051, 9.48, 20.943], [5.556, 9.479, 20.941], [7.474, -0.18, 16.276], [3.803, 2.816, 20.464], [3.96, 1.968, 16.808], [5.556, 8.106, 22.411], [9.054, 8.105, 22.422], [7.314, 8.068, 20.46], [5.849, 9.513, 14.494], [2.051, 5.667, 22.471], [5.59, 9.308, 18.854], [3.804, 0.091, 20.655], [9.051, 4.225, 20.947], [7.303, 5.344, 20.651], [5.554, 0.414, 22.469], [2.211, 9.446, 18.755], [7.372, 6.462, 18.484], [3.803, 6.813, 22.043], [3.403, 6.104, 15.207], [0.295, 8.067, 20.46], [7.306, 2.818, 20.462], [9.258, 9.338, 18.86], [4.41, 7.141, 16.444], [4.766, 1.503, 14.391], [0.302, 0.094, 20.654], [2.05, 4.226, 20.949], [3.802, 5.341, 20.656], [-0.081, 2.57, 18.401], [7.266, 4.995, 17.182], [5.555, 2.855, 22.417], [1.848, 4.242, 18.852], [7.305, 0.094, 20.651], [9.278, 8.262, 14.636], [0.853, 9.234, 16.517], [0.302, 2.816, 20.467], [2.049, 8.106, 22.411], [5.553, 5.666, 22.47], [7.305, 1.561, 22.045], [5.553, 4.227, 20.946], [7.242, 3.006, 18.125], [3.804, 8.066, 20.46], [1.271, 6.37, 15.425], [4.174, 9.929, 16.518], [5.778, 0.93, 16.079], [7.32, 4.173, 13.371], [8.974, 4.033, 18.908], [5.403, 3.8, 18.766], [7.305, 6.813, 22.042], [-0.532, 6.616, 17.821], [9.049, 2.853, 22.421], [0.741, 8.191, 14.816], [2.406, 0.2, 17.021], [0.3, 6.814, 22.044], [2.136, 6.958, 18.1], [9.05, 5.662, 22.472], [9.054, 9.475, 20.945], [9.053, 0.41, 22.472], [0.301, 5.342, 20.656], [4.136, 7.937, 18.254], [2.262, 0.848, 15.11], [5.5, 6.594, 18.824], [0.992, 5.348, 17.269], [2.053, 2.856, 22.422], [0.302, 1.56, 22.049], [1.816, 1.728, 18.182], [3.272, 2.73, 14.88], [7.446, 8.045, 17.326], [6.63, 4.641, 15.175], [0.058, 3.664, 16.8], [3.771, 6.085, 13.271], [2.732, 8.397, 14.525], [3.057, 0.268, 12.51], [3.912, 9.942, 14.109], [4.692, 4.378, 14.96], [7.392, 8.395, 15.279], [6.826, 2.713, 16.1]]}, "run_times": ["melt and quench of 2 cells with the learned potential PET-MAD, 64 runs (156 atoms): 1,876 to 5,556 s each on 4 vCPUs (AMD EPYC, Intel Xeon).", "r²SCAN relaxation, 128 runs (156 atoms): 100 to 693 s each on 16 vCPUs (AMD EPYC, Intel Xeon).", "HSE06 single point, 4 runs (156 atoms): 367 to 879 s each on 16 vCPUs (AMD EPYC, Intel Xeon)."]}